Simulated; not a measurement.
{"formula": "Sc6As2Se3S", "space_group": "C2/m", "property": "relaxed structure and formation energy", "method": {"name": "r²SCAN", "program": "dft", "known_error": "On compounds other than oxides and halides in our tests, it missed measured formation enthalpies by 0.06 eV per atom and volumes by 1.6% on average. Its competing phases and elements may have used any of our builds. Put on one zero, their energies agreed within 0.13 meV per atom in nine of ten, but about one magnetic run in fifty ended in another state."}, "notes": ["A learned potential took the relaxation's first steps, and DFT finished it. No distortion of lower symmetry was looked for, except any that an order of spins or orbitals brings, so the crystal may be unstable against one.", "The hull is built from a list of measured and predicted phases of these elements, in the same method. Most of those were relaxed by a learned potential and then loosely by DFT, which in a few left the potential's cell as it was.", "In our tests the cohesive energies of 22 transition metals missed by 0.4 eV per atom on average, and a compound carries its elements' errors in proportion.", "The states at the Fermi level are averaged over about 0.1 eV.", "A label such as Sc1 counts that element's sites, in the structure's order.", "The formation energy is relative to hcp Sc (ferromagnetic in r²SCAN, unlike the real metal; the moments lower that metal by about 40 meV per Sc atom), black As (not its usual form), trigonal Se and orthorhombic S₈.", "Our list of phases has no other structure of this formula, so none was compared."], "structure": {"cell": {"a": 16.792, "b": 3.827, "c": 7.701, "beta": 103.83}, "sites": [["Sc", "4i", 0.1587, 0, 0.5875], ["Sc", "4i", 0.1687, 0, 0.0744], ["Sc", "4i", 0.497, 0, 0.2685], ["As", "4i", 0.3334, 0, 0.1681], ["Se", "2a", 0, 0, 0], ["Se", "4i", 0.3329, 0, 0.6659], ["S", "2c", 0, 0, 0.5]], "relaxed_in": "r²SCAN", "before_relaxation": {"source": "a calculated one from the Alexandria database", "space_group": "C2/m", "cell": {"a": 16.848, "b": 3.835, "c": 7.721, "beta": 103.9}, "sites": [["Sc", "4i", 0.1582, 0, 0.5863], ["Sc", "4i", 0.1686, 0, 0.0748], ["Sc", "4i", 0.4975, 0, 0.2696], ["As", "4i", 0.3335, 0, 0.168], ["Se", "2a", 0, 0, 0], ["Se", "4i", 0.3324, 0, 0.6661], ["S", "2c", 0, 0, 0.5]]}}, "values": {"formation_energy_eV_per_atom": -1.83, "energy_above_hull_meV_per_atom": 21, "cohesive_energy_eV_per_atom": 5.2, "band_gap_eV": 0.0, "states_at_fermi_level_per_eV_per_atom": 0.42, "unenhanced_sommerfeld_coefficient_mJ_per_K2_per_mol_of_atoms": 0.99, "density_g_per_cm3": 4.76, "volume_Å3_per_atom": 20.02, "magnetic_order": "none", "dimensions_of_bonding": 3, "is_polar": false, "nearest_neighbours_Å": {"Sc–S": 2.59, "Sc–As": 2.66, "Sc–Se": 2.75}, "neighbours": {"Sc1": "1 S at 2.59 Å, 2 As at 2.66 Å, 3 Se (2 at 2.76 and 1 at 2.84 Å) and 7 Sc at 3.62 to 3.83 Å [ScSAs₂Se₃ octahedron, angles 86 to 93°]", "Sc2": "3 As (2 at 2.67 and 1 at 2.69 Å) and 3 Se (1 at 2.75 and 2 at 2.77 Å) [ScAs₃Se₃ octahedron]", "Sc3": "2 S at 2.61 Å, 1 As at 2.67 Å, 3 Se (1 at 2.78 and 2 at 2.83 Å) and 9 Sc at 3.54 to 3.86 Å [ScS₂AsSe₃ octahedron, angles 85 to 94°]", "As": "6 Sc (2 at 2.66, 3 at 2.67 and 1 at 2.69 Å)", "Se1 and Se2": "6 Sc at 2.75 to 2.84 Å", "S": "6 Sc (2 at 2.59 and 4 at 2.61 Å)"}, "lowest_mixture_of_other_formulas": [{"formula": "Sc2AsSe", "space_group": "P6_3/mmc", "share_of_atoms": 0.667, "formation_energy_eV_per_atom": -1.767, "structure_is_from": "Alexandria"}, {"formula": "Sc2SeS", "space_group": "P6_3/mmc", "share_of_atoms": 0.333, "formation_energy_eV_per_atom": -2.017, "structure_is_by_analogy": true}], "energy_above_that_mixture_meV_per_atom": 21}, "notes_on_the_results": {"notes": ["Through its 2 As, 3 Se and 1 S, Sc1 shares edges with 12 Sc, and corners with 6 Sc (Sc–S/As/Se–Sc 178 to 180°). Through its 3 As and 3 Se, Sc2 shares edges with 12 Sc, and corners with 6 Sc (Sc–As/Se–Sc 178 to 180°). Through its 1 As, 3 Se and 2 S, Sc3 shares edges with 12 Sc, and corners with 6 Sc (Sc–S/As/Se–Sc 178 to 180°).", "No lower state came from starting with parallel or opposed spins."]}, "run_times": {"relaxation_and_ground_state": ["The learned potential PET-MAD, first guess at the structure, which DFT may not use (12 atoms): 9 s on 4 vCPUs (AMD EPYC).", "r²SCAN single point, 4 runs (12 atoms): from 13 s (135 k-points, light settings) to 21 s (192 k-points, light settings) on 4 vCPUs (AMD EPYC), summing to 69 s.", "r²SCAN single point, 9 runs: from 8 s (12 atoms, 135 k-points, spin-polarised, light settings) to 37 s (24 atoms, 96 k-points, spin-polarised, light settings) on 16 vCPUs (AMD EPYC), summing to 2.4 min.", "r²SCAN relaxation, 2 runs (12 atoms): 16 s (160 k-points, 6 steps) and 22 s (450 k-points, 4 steps) on 16 vCPUs (AMD EPYC).", "r²SCAN single point with band energies (12 atoms, 200 k-points, bands at 282 k-points): 20 s on 16 vCPUs (AMD EPYC).", "Together these used 60 vCPU-minutes."]}}